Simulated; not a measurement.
{"title": "Selective deposition: H₂ [hydrogen] on what Ru(chd)(CO)₃ [tricarbonyl(1,3-cyclohexadiene)ruthenium] leaves on a disordered RuO₂ layer on Ru(0001), with 3.8 OH per nm² (a model of ruthenium's native oxide)", "notation": "A star marks what is bound to the surface. ·H marks a molecule or ligand that has taken up a hydrogen. chd is 1,3-cyclohexadiene and CO is carbonyl. Where an atom is called the face's, it may be the fragment's.", "series": [{"series": "Selective deposition: H₂ [hydrogen] on what Ru(chd)(CO)₃ [tricarbonyl(1,3-cyclohexadiene)ruthenium] leaves on each surface", "what_changes": "the surface"}, {"series": "Selective deposition: H₂ [hydrogen] on what each precursor leaves on a disordered RuO₂ layer on Ru(0001), with 3.8 OH per nm² (a model of ruthenium's native oxide)", "what_changes": "the precursor"}, {"series": "Selective deposition: each co-reactant on what Ru(chd)(CO)₃ [tricarbonyl(1,3-cyclohexadiene)ruthenium] leaves on a disordered RuO₂ layer on Ru(0001), with 3.8 OH per nm² (a model of ruthenium's native oxide)", "what_changes": "the co-reactant"}], "method": {"slab": "The slab has 3 atomic layers of the metal, of which the lowest is held at the bulk's places, under 16 formula units of RuO₂ that a learned potential cooled from 1400 K. r²SCAN+rVV10 chose the places of three split water molecules, and then relaxed shaken forms and the potential's annealed ones, until 60 further shakes gained under 0.02 eV. It carries the product of the fastest first reaction that was found, Ru(chd)(CO)₃ → Ru(chd)(CO)₂* + CO. For this record DFT relaxed all but the 25 held atoms of the slab's 151 (Ru₉₂C₈H₁₄O₃₇), in a periodic cell of 13.49 by 13.49 Å at 120° (1.57 nm²) that is 27.5 Å high.", "dft": "Plane-wave PAW DFT, with a cutoff of 540 eV (around which the plane waves fade out), the single k-point (0.25, 0.25), Gaussian smearing of 0.2 eV and a dipole correction. Each gas is one molecule in a box, at the same cutoff. Structures were converged on r²SCAN+rVV10's own forces, to 0.03 eV/Å unless a doubt says otherwise, by our optimiser, in which a learned potential only chooses the next point. Each energy is then a single point with a search for lower electronic states, magnetic ones included. The values in optB88-vdW, rev-vdW-DF2 and RPBE are such single points on r²SCAN+rVV10's structures, and not those methods' own minima or saddles. RPBE has no dispersion term, so can put a state that dispersion binds, as it does a large adsorbed molecule, far too high.", "search_for_poses": "The bound state is the lowest unreacted one that the searches for reactions met, so only places near the reacting sites were tried.", "search_for_reactions": "The sorts of reaction were chosen by rule, from the molecule's groups and the face's sites. Each was searched with the potential PET-MAD (PET-MAD-S 1.6, learned from r²SCAN without spin), with D3(BJ) added, from many docked starts at a few sites of each kind, by climbing from half-made bonds and by driving them. DFT followed the likeliest paths of the likeliest sorts, going by their tops and by how firmly their products are held. A product is its own path's, and a lower one may lie at another site. A saddle has a negative curvature in DFT, and was followed down on both sides. No barrier was searched for between the gas, the bound state and a path's own start. A lower path, or another reaction altogether, may exist.", "warnings": "The optimiser's points go through the program's interface for dynamics, which can warn of a trajectory's energy whenever the search jumps to an unrelated structure. A real change of electronic state at a given structure shows against its single point, and is then listed as a doubt.", "states": "All of these are r²SCAN+rVV10's, unless a key names another method. An atom's number is its place in the cell, and a bonded neighbour is any atom within about 1.3 times the sum of the covalent radii, which at a saddle can be a mere contact. Energies count from the surface before the step, with any arriving gas far away. An imaginary wavenumber is from DFT's curvature along a direction that the optimiser's model gave, so its size is a lower limit. Atoms' moments are Hirshfeld's. Where a molecule has no bound empty level, its LUMO is a state of its box. A d band's centre is taken from 10 eV below the Fermi level to 5 eV above. The dipole is the whole cell's, and is positive where its positive end is on top. Positions are those of the molecule and the atoms that hold it, with the vacuum along +z."}, "known_errors": ["This method's transition states missed our check against measurements: r²SCAN+rVV10 put 18 of 19, mostly of small molecules on silicon and metals, lower against the gas than experiments do, and was off by 0.38 eV on average (76% of their mean size, or 3.7 decades in a rate at 250 °C), and rev-vdW-DF2 by 0.30 eV (59%). A second check judged r²SCAN+rVV10's mean errors by pass marks that we fixed beforehand. Its measurements are mostly of small molecules, and its desorptions mostly of weakly bound ones, near 200 K. The 55 free-energy barriers to desorption from metals were 22% off, mostly too high, which passes, but is no better than guessing one value for all (rev-vdW-DF2 was 30% off, mostly too low, and misses). Without Au and Ag r²SCAN+rVV10's error is 32%, which would miss. The 31 on bare oxides and graphite were 18% off, which passes (rev-vdW-DF2 was 29% off, and misses). The 20 prefactors of desorption were 1.5 decades off, mostly too high, which only just passes, but is no better than guessing one value for all. The 16 free-energy barriers to a first reaction on metals were 26% off, mostly too low, which misses (rev-vdW-DF2 was 26% off, mostly too low, and misses). The 14 free-energy barriers to a layer's decomposition on metals were 51% off, mostly too high, which misses, and is no better than guessing one value for all (rev-vdW-DF2 was 50% off, and misses). The worst was four times too high, in a perfect layer that left its fragments no free site, and 3 more layers gave no value. The 10 chances that a precursor reacts at a collision were 4.2 decades off, too high in 8, which misses, and is no better than guessing one value for all (rev-vdW-DF2 was 4.0 decades off, too high in 8, and misses). About half of those references are our estimates from the dose that saturates a face, whereas the calculation is for its best site. The 12 chances that H₂ or CH₄ reacts at a collision with a metal were 1.6 decades off, too high in 12, which passes (rev-vdW-DF2 was 1.0 decades off, too high in 10, and passes). The 43 full layers' densities were 27% off, which misses. On metals the outcome was right for 42 of 43 molecules that react on heating, and 18 of 27 that leave whole, which misses. Another 5 of its slowest cases hadn't ended. No rate was checked for a precursor of Mo, Ru or Hf, on a native oxide, or for any precursor on a layer.", "In r²SCAN+rVV10, 39 bound states moved by 0.02 eV on average (1% of the binding), and by 0.2 eV at most. The tops of 34 fastest reactions moved by 0.11 eV (11% of the barrier): four were lower by 0.1 to 0.5 eV, and three were higher, the worst by 0.8 and 1.2 eV. Once a slower reaction's top fell by 0.5 eV, which made it the fastest. Both searches share their potentials and their rules for sites, so they can miss the same path.", "Outside the rates, energies are electronic ones, extrapolated to no smearing, with no zero-point, thermal or entropy terms and no spin–orbit coupling. They hold for this slab and coverage, and the slab's size wasn't varied for this case.", "The face is one ideal slab, without steps, defects or impurities other than any that its description names, and it carries one such molecule in each cell.", "These are calculated steps on ideal slabs, and no forecast of whether or where a film grows, even where the methods agree. A rule that we built on such steps called 22 of 50 published cases of selective deposition rightly (44%), where always saying “no selectivity” gets 25."], "binding": {"reference": "The binding counts from another form of the surface, 0.43 eV below the prepared one in r²SCAN+rVV10, which was met in this search, so that the surface's own rearrangement isn't taken for binding. “The surface alone” below is that form, whose levels and dipole can differ from the prepared one's.", "value": {"quantity": "adsorption energy, which is negative where it binds. With its sign turned it's the barrier to desorption, if none lies in the way of adsorption", "eV": {"r²SCAN+rVV10": -0.25, "optB88-vdW": -0.14, "rev-vdW-DF2": -0.13, "RPBE": 0.24}, "agreement": "The slab's 3 methods with dispersion agree on the sign, and span 0.12 eV, or 48% of r²SCAN+rVV10's value. RPBE, without dispersion, has the opposite sign to r²SCAN+rVV10."}, "held_by": "no bond or hydrogen bond, going by distances", "shortest_distances_Å": {"its H to the face's Ru": 1.96}, "its_most_stretched_bond": "H–H, by 6%", "states": {"the surface alone": {"bonded_neighbours_Å": {"Ru76": "O122 1.88, O101 1.96, O104 1.99, O95 2.11, Ru65 2.63"}, "bader_charges_e": {"Ru76": 1.19}, "moments_muB": {"cell": -4.25, "Ru76": -0.76}, "work_function_eV": 4.86, "d_band_centres_from_the_fermi_level_eV": {"Ru76": -1.6}, "cell's_moment_by_method_muB": {"r²SCAN+rVV10": 4.3, "rev-vdW-DF2": 0.0, "optB88-vdW": 0.0, "RPBE": 0.5}, "dipole_e_Å": 0.36}, "the free molecule": {"bonded_neighbours_Å": {"H152": "H153 0.74", "H153": "H152 0.74"}, "bader_charges_e": {"H152": 0.0, "H153": 0.0}, "homo_lumo_gap_eV": {"r²SCAN+rVV10": 10.91}}, "the bound molecule": {"bonded_neighbours_Å": {"Ru76": "O122 1.90, O101 1.96, O104 2.03, O95 2.15, H152 1.96, Ru65 2.69", "H152": "H153 0.79, Ru76 1.96", "H153": "H152 0.79"}, "bader_charges_e": {"Ru76": 1.2, "H152": -0.06, "H153": 0.14, "sum over the atoms from the gas": 0.08}, "moments_muB": {"cell": -4.23, "Ru76": -0.65, "H152": 0.0, "H153": -0.01}, "work_function_eV": 4.83, "dipole_e_Å": 0.39}}, "vibrations": {"method": "r²SCAN+rVV10, harmonic, with imaginary wavenumbers written as negative", "moving_atoms": "H2O", "zero_point_energy_less_the_reactants_eV": 0.13, "wavenumbers_per_cm": [3687, 1024, 601, 539, 487, 422, 403, 353, 326]}, "positions_Å": "Ru65 7.98 -1.66 10.16; Ru76 8.45 -2.32 12.73; O95 9.34 -0.91 11.37; O101 7.99 -3.88 13.82; O104 9.69 -3.78 12.06; O122 7.42 -1.14 13.79; H152 9.79 -1.91 14.09; H153 10.32 -1.87 13.51"}, "notes_on_the_binding": ["In optB88-vdW the atoms' moments differ much from r²SCAN+rVV10's in the surface alone and the bound molecule.", "In rev-vdW-DF2 the atoms' moments differ much from r²SCAN+rVV10's in the surface alone and the bound molecule.", "In RPBE the atoms' moments differ much from r²SCAN+rVV10's in the surface alone and the bound molecule."], "reactions": [{"sort": "displacement of the fragment's CO", "equation": "Ru(chd)(CO)₂* + H₂ → Ru(chd)(CO)(H₂)* + CO", "outcome": "All the structures that it had calculated, on any proposed path, were then linked to their near neighbours. The top that is given is the highest structure on the lowest such chain from the whole molecule to a product of this sort, perhaps at another site. That product is the one given on the surface. The products apart are the first search's, at the same site. Any doubts or notes on a saddle or a path are the first search's.", "reference": "Its energies count from another form of the surface, 0.43 eV below the prepared one in r²SCAN+rVV10.", "values": [{"quantity": "barrier, from the bound molecule to the approximate top", "eV": {"r²SCAN+rVV10": 0.7, "optB88-vdW": 0.68, "rev-vdW-DF2": 0.71, "RPBE": 0.6}, "agreement": "The slab's 3 methods with dispersion span 0.03 eV, or 4% of r²SCAN+rVV10's value."}, {"quantity": "energy of the approximate top, from the reactants apart", "eV": {"r²SCAN+rVV10": 0.45, "optB88-vdW": 0.55, "rev-vdW-DF2": 0.58, "RPBE": 0.85}, "agreement": "The slab's 3 methods with dispersion agree on the sign, and span 0.13 eV, or 29% of r²SCAN+rVV10's value. RPBE, without dispersion, has the same sign as r²SCAN+rVV10."}, {"quantity": "reaction energy with all the products on the surface, from the reactants apart", "eV": {"r²SCAN+rVV10": 0.28, "optB88-vdW": 0.52, "rev-vdW-DF2": 0.55, "RPBE": 0.91}, "agreement": "The slab's 3 methods with dispersion agree on the sign, and span 0.27 eV, or 96% of r²SCAN+rVV10's value. RPBE, without dispersion, has the same sign as r²SCAN+rVV10."}, {"quantity": "reaction energy with the by-product in the gas, from the reactants apart", "eV": {"r²SCAN+rVV10": 1.56, "optB88-vdW": 1.53, "rev-vdW-DF2": 1.58, "RPBE": 1.55}, "agreement": "The slab's 3 methods with dispersion agree on the sign, and span 0.05 eV, or 3% of r²SCAN+rVV10's value. RPBE, without dispersion, has the same sign as r²SCAN+rVV10."}, {"quantity": "desorption energy of the by-product, which includes the surface's relaxation afterwards, with no barrier searched for", "eV": {"r²SCAN+rVV10": 1.28, "optB88-vdW": 1.01, "rev-vdW-DF2": 1.02, "RPBE": 0.65}, "agreement": "The slab's 3 methods with dispersion agree on the sign, and span 0.27 eV, or 21% of r²SCAN+rVV10's value. RPBE, without dispersion, has the same sign as r²SCAN+rVV10."}], "notes": ["The path was built on another form of the surface, to which the potential relaxed it. In DFT that lies 0.43 eV below the prepared one, whose place it takes as the reference.", "In optB88-vdW the atoms' moments differ much from r²SCAN+rVV10's in the surface before the step, the path's start, the saddle, the path's end, the surface after the step, the approximate top and the products together on the surface.", "In rev-vdW-DF2 the atoms' moments differ much from r²SCAN+rVV10's in the surface before the step, the path's start, the saddle, the path's end, the surface after the step, the approximate top and the products together on the surface.", "RPBE's values are less sure, since the program warned of the path's start and the path's end (changed order, unconfirmed state).", "In RPBE the atoms' moments differ much from r²SCAN+rVV10's in the surface before the step, the path's start, the saddle, the path's end, the surface after the step, the approximate top and the products together on the surface."], "states": [{"state": "the approximate top", "lengths_Å": {"Ru133–H153": 1.94, "Ru133–C148": 2.23, "Ru133–H152": 2.08, "H152–H153": 0.79}, "bonded_neighbours_Å": {"Ru133": "H153 1.94, O111 1.99, C150 2.12, C138 2.18, C137 2.19, C148 2.23, C136 2.27, C139 2.29", "C148": "O149 1.17, Ru91 1.89, Ru133 2.23", "H152": "H153 0.79", "H153": "H152 0.79, Ru133 1.94"}, "bader_charges_e": {"Ru133": 0.89, "C148": 0.9, "H152": 0.12, "H153": -0.06}, "moments_muB": {"cell": -2.98, "Ru133": 0.16, "C148": 0.0, "H152": 0.01, "H153": 0.01}, "work_function_eV": 4.42, "dipole_e_Å": 0.73}, {"state": "the surface after the step", "is": "a minimum", "lengths_Å": {"Ru133–H153": 1.88, "Ru133–H152": 1.89, "H152–H153": 0.81}, "bonded_neighbours_Å": {"Ru133": "H153 1.88, H152 1.89, O111 2.00, C148 2.02, C137 2.15, C138 2.19, C136 2.21, C139 2.33", "H152": "H153 0.81, Ru133 1.89", "H153": "H152 0.81, Ru133 1.88"}, "bader_charges_e": {"Ru133": 0.78, "H152": 0.02, "H153": 0.0}, "moments_muB": {"cell": -3.19, "Ru133": 0.0, "H152": 0.0, "H153": 0.0}, "work_function_eV": 4.39, "cell's_moment_by_method_muB": {"r²SCAN+rVV10": 3.2, "rev-vdW-DF2": 0.0, "optB88-vdW": 0.0, "RPBE": 0.6}, "dipole_e_Å": 0.77}, {"state": "the products together on the surface", "bonded_neighbours_Å": {"Ru133": "H153 1.71, H152 1.74, O111 1.93, C138 2.17, C137 2.20, C139 2.26, C150 2.27, C136 2.28", "C148": "O149 1.15, Ru91 1.84", "H152": "H153 0.87, Ru133 1.74", "H153": "H152 0.87, Ru133 1.71"}, "bader_charges_e": {"Ru133": 0.87, "C148": 0.96, "H152": 0.06, "H153": 0.03}, "moments_muB": {"cell": -3.18, "Ru133": -0.03, "C148": 0.0, "H152": 0.0, "H153": 0.0}, "work_function_eV": 4.41}], "positions_Å": {"the approximate top": "Ru91 9.40 2.55 14.09; Ru118 12.00 2.04 14.19; Ru133 10.51 1.17 16.17; C148 9.42 3.09 15.91; O149 9.08 3.92 16.66; C150 12.19 2.45 16.08; O151 12.85 3.02 16.86; H152 11.95 -0.27 15.79; H153 11.29 -0.60 16.07", "the surface after the step": "Ru91 9.50 2.55 14.05; Ru133 10.72 1.87 16.25; C148 9.41 3.35 15.86; O149 8.86 4.24 16.40; H152 9.06 1.19 16.85; H153 9.55 0.56 16.92"}}, {"sort": "transfer of its hydrogen to the fragment's chd", "equation": "Ru(chd)(CO)₂* + H₂ → RuH(CO)₂(chd·H)*, with further changes of bonds, and then C₆H₁₀ leaves to the gas", "reacting_bonds": {"where_the_path's_search_began": "with its hydrogen going to a CH bonded to two C and one Ru", "bonds_to_form": ["H153–C136", "Ru133–H152"], "bonds_to_break": ["H152–H153"], "bonds_free_to_break_or_stay": ["Ru133–C136"]}, "outcome": "Two saddles were found on the path. The by-product was then taken away and the rest relaxed by DFT, with no saddle for its leaving searched for.", "reference": "Its energies count from another form of the surface, 0.43 eV below the prepared one in r²SCAN+rVV10.", "values": [{"quantity": "barrier, from the bound molecule to the highest saddle", "eV": {"r²SCAN+rVV10": 0.84, "optB88-vdW": 1.0, "rev-vdW-DF2": 1.01, "RPBE": 0.97}, "agreement": "The slab's 3 methods with dispersion span 0.17 eV, or 20% of r²SCAN+rVV10's value."}, {"quantity": "energy of the highest saddle, from the reactants apart", "eV": {"r²SCAN+rVV10": 0.59, "optB88-vdW": 0.86, "rev-vdW-DF2": 0.88, "RPBE": 1.22}, "agreement": "The slab's 3 methods with dispersion agree on the sign, and span 0.29 eV, or 49% of r²SCAN+rVV10's value. RPBE, without dispersion, has the same sign as r²SCAN+rVV10."}, {"quantity": "reaction energy with all the products on the surface, from the reactants apart", "eV": {"r²SCAN+rVV10": -0.3, "optB88-vdW": -0.01, "rev-vdW-DF2": 0.0, "RPBE": 0.2}, "agreement": "The slab's 3 methods with dispersion span 0.30 eV, or 100% of r²SCAN+rVV10's value. RPBE, without dispersion, has the opposite sign to r²SCAN+rVV10."}, {"quantity": "reaction energy with the by-product in the gas, from the reactants apart", "eV": {"r²SCAN+rVV10": 1.76, "optB88-vdW": 1.77, "rev-vdW-DF2": 1.77, "RPBE": 0.83}, "agreement": "The slab's 3 methods with dispersion agree on the sign, and span 0.01 eV, or 1% of r²SCAN+rVV10's value. RPBE, without dispersion, has the same sign as r²SCAN+rVV10."}, {"quantity": "desorption energy of the by-product, which includes the surface's relaxation afterwards, with no barrier searched for", "eV": {"r²SCAN+rVV10": 2.06, "optB88-vdW": 1.78, "rev-vdW-DF2": 1.77, "RPBE": 0.63}, "agreement": "The slab's 3 methods with dispersion agree on the sign, and span 0.29 eV, or 14% of r²SCAN+rVV10's value. RPBE, without dispersion, has the same sign as r²SCAN+rVV10."}], "notes": ["The path was built on another form of the surface, to which the potential relaxed it. In DFT that lies 0.43 eV below the prepared one, whose place it takes as the reference.", "In optB88-vdW the atoms' moments differ much from r²SCAN+rVV10's in the surface before the step, saddle 1, saddle 2, the path's end, the adsorbed complex and the product without its by-product.", "In rev-vdW-DF2 the atoms' moments differ much from r²SCAN+rVV10's in the surface before the step, saddle 1, saddle 2, the path's end, the adsorbed complex and the product without its by-product.", "In RPBE the atoms' moments differ much from r²SCAN+rVV10's in the surface before the step, saddle 1, saddle 2, the path's end, the adsorbed complex and the product without its by-product."], "states": [{"state": "saddle 1", "is": "a saddle", "energy_eV": 0.59, "lengths_Å": {"H153–C136": 3.0, "Ru133–H152": 2.54, "Ru133–C136": 2.24}, "angles_deg": {"H152–H153–C136": 108, "Ru133–C136–H153": 56, "H153–H152–Ru133": 81, "C136–Ru133–H152": 87}, "imaginary_wavenumber_per_cm": 244, "bonded_neighbours_Å": {"Ru133": "O111 1.92, C138 2.16, C137 2.16, C150 2.23, C148 2.23, C139 2.24, C136 2.24", "C136": "H144 1.08, C137 1.40, C135 1.51, Ru133 2.24", "H152": "H153 0.75", "H153": "H152 0.75"}, "bader_charges_e": {"Ru133": 0.92, "C136": -0.1, "H152": 0.01, "H153": 0.01, "sum over the atoms from the gas": 0.03}, "moments_muB": {"cell": -4.98, "Ru133": 0.0, "C136": 0.0, "H152": 0.0, "H153": 0.0}, "work_function_eV": 4.28, "dipole_e_Å": 0.86}, {"state": "the path's end", "is": "a minimum", "energy_eV": -0.3, "lengths_Å": {"H153–C136": 1.16, "Ru133–H152": 1.89, "H152–H153": 2.62, "Ru133–C136": 2.41}, "bonded_neighbours_Å": {"Ru133": "H152 1.89, H153 1.91, O111 1.91, C137 2.13, C138 2.13, C148 2.16, C150 2.26, C139 2.39, C136 2.41", "C136": "H144 1.09, H153 1.16, C137 1.49, C135 1.53, Ru133 2.41", "H152": "C139 1.18, Ru133 1.89", "H153": "C136 1.16, Ru133 1.91"}, "bader_charges_e": {"Ru133": 0.88, "C136": -0.01, "H152": -0.01, "H153": -0.02, "sum over the atoms from the gas": -0.04}, "moments_muB": {"cell": -3.78, "Ru133": -0.01, "C136": 0.0, "H152": 0.0, "H153": 0.0}, "work_function_eV": 4.19, "dipole_e_Å": 0.94, "other_bonds_since_the_reactants": "Ru133–H153 and C139–H152 formed"}, {"state": "the product without its by-product", "bonded_neighbours_Å": {"Ru133": "O111 1.90, C148 1.96, C150 1.98"}, "bader_charges_e": {"Ru133": 0.79}, "moments_muB": {"cell": -1.72, "Ru133": 0.47}, "work_function_eV": 5.13, "dipole_e_Å": 0.12}]}, {"sort": "scission of its H–H bond across the fragment's bond to the face", "equation": "Ru(chd)(CO)₂* + H₂ → RuH(chd)(CO)₂* + H*, with that H on an atom that held the fragment", "reacting_bonds": {"where_the_path's_search_began": "with its hydrogen going to an O atom bonded to three Ru", "bonds_to_form": ["H153–O111", "Ru133–H152"], "bonds_to_break": ["H152–H153"], "bonds_free_to_break_or_stay": ["Ru133–O111"]}, "outcome": "One saddle was found on the path.", "reference": "Its energies count from another form of the surface, 0.43 eV below the prepared one in r²SCAN+rVV10.", "values": [{"quantity": "barrier, from the bound molecule to the highest saddle", "eV": {"r²SCAN+rVV10": 1.52, "optB88-vdW": 1.48, "rev-vdW-DF2": 1.46, "RPBE": 1.35}, "agreement": "The slab's 3 methods with dispersion span 0.06 eV, or 4% of r²SCAN+rVV10's value."}, {"quantity": "energy of the highest saddle, from the reactants apart", "eV": {"r²SCAN+rVV10": 1.27, "optB88-vdW": 1.34, "rev-vdW-DF2": 1.33, "RPBE": 1.59}, "agreement": "The slab's 3 methods with dispersion agree on the sign, and span 0.07 eV, or 6% of r²SCAN+rVV10's value. RPBE, without dispersion, has the same sign as r²SCAN+rVV10."}, {"quantity": "reaction energy with all the products on the surface, from the reactants apart", "eV": {"optB88-vdW": 0.81, "rev-vdW-DF2": 0.8, "RPBE": 1.11}}], "notes": ["The path was built on another form of the surface, to which the potential relaxed it. In DFT that lies 0.43 eV below the prepared one, whose place it takes as the reference.", "In optB88-vdW the atoms' moments differ much from r²SCAN+rVV10's in the surface before the step, the saddle, the path's end and the adsorbed complex.", "In rev-vdW-DF2 the atoms' moments differ much from r²SCAN+rVV10's in the surface before the step, the saddle, the path's end and the adsorbed complex.", "In RPBE the atoms' moments differ much from r²SCAN+rVV10's in the surface before the step, the saddle, the path's end and the adsorbed complex."], "states": [{"state": "the saddle", "is": "a saddle", "energy_eV": 1.27, "lengths_Å": {"H153–O111": 1.5, "Ru133–H152": 1.91, "H152–H153": 0.85, "Ru133–O111": 2.8}, "angles_deg": {"H152–H153–O111": 169, "Ru133–O111–H153": 46, "H153–H152–Ru133": 87, "O111–Ru133–H152": 56}, "imaginary_wavenumber_per_cm": 491, "bonded_neighbours_Å": {"O111": "Ru91 1.94, Ru118 1.97", "Ru133": "H152 1.91, C150 1.95, C148 2.05, C137 2.16, C138 2.17, C136 2.19, C139 2.23", "H152": "H153 0.85, Ru133 1.91", "H153": "H152 0.85"}, "bader_charges_e": {"O111": -0.86, "Ru133": 0.76, "H152": -0.22, "H153": 0.26, "sum over the atoms from the gas": 0.04}, "moments_muB": {"cell": -4.28, "O111": -0.03, "Ru133": 0.0, "H152": 0.0, "H153": 0.0}, "work_function_eV": 4.51, "dipole_e_Å": 0.66}, {"state": "the path's end", "is": "a minimum", "lengths_Å": {"H153–O111": 0.98, "Ru133–H152": 1.67, "H152–H153": 1.49, "Ru133–O111": 3.03}, "bonded_neighbours_Å": {"O111": "H153 0.98, Ru91 2.01, Ru118 2.06", "Ru133": "H152 1.67, C150 1.92, C148 1.99, C138 2.18, C137 2.19, C139 2.21, C136 2.25", "H152": "Ru133 1.67", "H153": "O111 0.98"}, "bader_charges_e": {"O111": -1.01, "Ru133": 0.73, "H152": -0.27, "H153": 0.58, "sum over the atoms from the gas": 0.31}, "moments_muB": {"cell": -3.45, "O111": -0.01, "Ru133": 0.01, "H152": 0.0, "H153": 0.0}, "work_function_eV": 4.65, "dipole_e_Å": 0.54}]}, {"sort": "displacement of the whole fragment from the face", "equation": "Ru(chd)(CO)₂* + H₂ → Ru(chd)(CO)₂(H₂), which leaves the face", "reacting_bonds": {"where_the_path's_search_began": "at the grafted Ru", "bonds_to_form": ["Ru133–H153"], "bonds_to_break": ["Ru133–O111"], "pairs_that_the_search_drew_together": ["Ru133–H152"], "bonds_free_to_break_or_stay": ["H152–H153"]}, "outcome": "One saddle was found on the path. The product has a lower form, which DFT relaxed from the clean surface, and the way to it wasn't calculated.", "reference": "Its energies count from another form of the surface, 0.43 eV below the prepared one in r²SCAN+rVV10.", "values": [{"quantity": "barrier, from the bound molecule to the highest saddle", "eV": {"r²SCAN+rVV10": 1.52, "optB88-vdW": 1.48, "rev-vdW-DF2": 1.46, "RPBE": 1.35}, "agreement": "The slab's 3 methods with dispersion span 0.06 eV, or 4% of r²SCAN+rVV10's value."}, {"quantity": "energy of the highest saddle, from the reactants apart", "eV": {"r²SCAN+rVV10": 1.27, "optB88-vdW": 1.34, "rev-vdW-DF2": 1.33, "RPBE": 1.59}, "agreement": "The slab's 3 methods with dispersion agree on the sign, and span 0.07 eV, or 6% of r²SCAN+rVV10's value. RPBE, without dispersion, has the same sign as r²SCAN+rVV10."}, {"quantity": "reaction energy with all the products on the surface, from the reactants apart", "eV": {"optB88-vdW": 0.81, "rev-vdW-DF2": 0.8, "RPBE": 1.11}}, {"quantity": "reaction energy with the by-product in the gas, from the reactants apart", "eV": {"r²SCAN+rVV10": 2.32, "optB88-vdW": 2.3, "rev-vdW-DF2": 2.17, "RPBE": 0.81}, "agreement": "The slab's 3 methods with dispersion agree on the sign, and span 0.15 eV, or 6% of r²SCAN+rVV10's value. RPBE, without dispersion, has the same sign as r²SCAN+rVV10."}, {"quantity": "the same, with the product in its settled form", "eV": {"r²SCAN+rVV10": 2.17, "optB88-vdW": 2.05, "rev-vdW-DF2": 1.89, "RPBE": 0.54}, "agreement": "The slab's 3 methods with dispersion agree on the sign, and span 0.28 eV, or 13% of r²SCAN+rVV10's value. RPBE, without dispersion, has the same sign as r²SCAN+rVV10."}, {"quantity": "desorption energy of the by-product, which includes the surface's relaxation afterwards, with no barrier searched for", "eV": {"r²SCAN+rVV10": 1.57, "optB88-vdW": 1.49, "rev-vdW-DF2": 1.37, "RPBE": -0.29}, "agreement": "The slab's 3 methods with dispersion agree on the sign, and span 0.20 eV, or 13% of r²SCAN+rVV10's value. RPBE, without dispersion, has the opposite sign to r²SCAN+rVV10."}], "notes": ["The path was built on another form of the surface, to which the potential relaxed it. In DFT that lies 0.43 eV below the prepared one, whose place it takes as the reference.", "In optB88-vdW the atoms' moments differ much from r²SCAN+rVV10's in the surface before the step, the path's start, the saddle, the path's end, the surface after the step and the settled product.", "In rev-vdW-DF2 the atoms' moments differ much from r²SCAN+rVV10's in the surface before the step, the path's start, the saddle, the path's end, the surface after the step and the settled product.", "In RPBE the atoms' moments differ much from r²SCAN+rVV10's in the surface before the step, the path's start, the saddle, the path's end, the surface after the step and the settled product."], "states": [{"state": "the saddle", "is": "a saddle", "energy_eV": 1.27, "lengths_Å": {"Ru133–H153": 1.91, "Ru133–O111": 2.8, "Ru133–H152": 2.05, "H152–H153": 0.85}, "angles_deg": {"O111–Ru133–H153": 56, "H152–H153–Ru133": 87}, "imaginary_wavenumber_per_cm": 475, "bonded_neighbours_Å": {"O111": "Ru91 1.94, Ru118 1.97", "Ru133": "H153 1.91, C150 1.95, C148 2.05, C137 2.16, C138 2.17, C136 2.19, C139 2.23", "H152": "H153 0.85", "H153": "H152 0.85, Ru133 1.91"}, "bader_charges_e": {"O111": -0.86, "H152": 0.26, "H153": -0.21}, "moments_muB": {"cell": -4.28, "O111": -0.03, "Ru133": 0.0, "H152": 0.0, "H153": 0.0}, "work_function_eV": 4.51, "dipole_e_Å": 0.66}, {"state": "the path's end", "is": "a minimum", "lengths_Å": {"Ru133–H153": 1.67, "Ru133–O111": 3.02, "Ru133–H152": 2.61, "H152–H153": 1.48}, "bonded_neighbours_Å": {"O111": "H152 0.98, Ru91 2.01, Ru118 2.06", "Ru133": "H153 1.67, C150 1.92, C148 1.99, C138 2.18, C137 2.19, C139 2.21, C136 2.25", "H152": "O111 0.98", "H153": "Ru133 1.67"}, "bader_charges_e": {"O111": -1.01, "Ru133": 0.73, "H152": 0.58, "H153": -0.27}, "moments_muB": {"cell": -3.48, "O111": -0.01, "Ru133": 0.01, "H152": 0.0, "H153": 0.0}, "work_function_eV": 4.65, "dipole_e_Å": 0.53, "other_bonds_since_the_reactants": "O111–H152 formed"}, {"state": "the surface after the step", "is": "a minimum", "bonded_neighbours_Å": {"O111": "Ru118 1.86, Ru91 1.88"}, "bader_charges_e": {"O111": -0.78}, "moments_muB": {"cell": -1.66, "O111": 0.05}, "work_function_eV": 5.51, "cell's_moment_by_method_muB": {"r²SCAN+rVV10": 1.7, "rev-vdW-DF2": 0.4, "optB88-vdW": 0.7, "RPBE": 0.6}, "dipole_e_Å": -0.21}, {"state": "the settled product", "bonded_neighbours_Å": {"O111": "Ru118 1.87, Ru91 1.87"}, "bader_charges_e": {"O111": -0.8}, "moments_muB": {"cell": -3.83, "O111": 0.0}, "work_function_eV": 5.54, "dipole_e_Å": -0.24}]}], "rates": {"about": "Rates are by transition-state theory, from each named method's energies on r²SCAN+rVV10's structures, with a value for each temperature. The spread is the range of the methods' logarithms. rev-vdW-DF2 and optB88-vdW are close kin, so their agreement shows little. Gases are ideal, with their translation, rigid rotation, symmetry number and spin. Calculated vibrations are r²SCAN+rVV10's harmonic ones, of the whole molecule and of the surface's light atoms that it engages. A small imaginary one counts as real, and any under 50 cm⁻¹ is raised to that. Estimated vibrations come from a rule of ours, which turns a gas's rigid motions into soft vibrations and is fitted to calculated ones, so their prefactors are only typical ones. On 919 calculated states, most of them outside that fit, it misses the free energy's thermal part by 12% on average (about 13-fold in a rate at 280 °C), and by far more with bulky ligands, so it's shifted to match a like calculated state where there is one. Where H₂ meets a precursor's fragment, the estimate for a top or an added product is instead the median of the like calculated ones, which misses those by 7% on average. Every site is taken to cover 0.2 nm², to match the calculated one, to ignore its neighbours and to trap each molecule that strikes it while it's empty. Desorption follows from that by detailed balance. “At once” marks a constant over kT/h, about 10¹³ s⁻¹, where this theory fails and no spread is given. A reaction's rate is how fast an unreacted site is converted for good, if that were its only reaction. A product can fall back until its by-product leaves, or until a further step uses it up, which is assumed to take a second. Only the time that a site spends unreacted is counted, so a rate can exceed that step's. The rate includes the wait for a molecule, so it can't exceed the collisions, and methods that all reach that limit may still differ on the barrier. Tunnelling, other conformers and a weakly bound molecule's free gliding are left out, so the spread isn't the whole error. These are single steps on an ideal face, and not rates of growth.", "celsius": [150, 250, 350, 450], "gas_pressure_Pa": 10, "log10_collisions_with_a_site_per_second": [5.3, 5.2, 5.2, 5.1], "the_whole_molecule": {"vibrations": "calculated", "entropy_of_adsorption_J_per_mol_K_at_250_C_and_1_bar": -116, "desorption": {"log10_rate_constant_per_second": {"r²SCAN+rVV10": ["at once", "at once", "at once", "at once"], "rev-vdW-DF2": ["at once", "at once", "at once", "at once"], "optB88-vdW": ["at once", "at once", "at once", "at once"]}}, "log10_share_of_sites_taken_if_it_did_not_react": {"r²SCAN+rVV10": [-7.9, -8.3, -8.6, -8.8], "rev-vdW-DF2": [-9.3, -9.5, -9.6, -9.6], "optB88-vdW": [-9.2, -9.4, -9.5, -9.6], "spread": [1.4, 1.2, 1.0, 0.8]}}, "reactions": [{"equation": "Ru(chd)(CO)₂* + H₂ → Ru(chd)(CO)(H₂)* + CO", "note": "An approximate top stands in for its transition state, so its rate is rough.", "vibrations": "calculated", "over_its_transition_state_from_the_bound_molecule": {"log10_prefactor_per_second_at_250_C": 13.0, "arrhenius_activation_energy_eV_at_250_C": {"r²SCAN+rVV10": 0.7, "rev-vdW-DF2": 0.71, "optB88-vdW": 0.68}, "log10_rate_constant_per_second": {"r²SCAN+rVV10": [4.7, 6.3, 7.4, 8.2], "rev-vdW-DF2": [4.6, 6.2, 7.3, 8.1], "optB88-vdW": [4.9, 6.5, 7.5, 8.3], "spread": [0.3, 0.3, 0.2, 0.2]}}, "log10_reverse_rate_constant_per_second": {"r²SCAN+rVV10": [11.8, 12.1, 12.3, 12.5], "rev-vdW-DF2": ["at once", "at once", "at once", "at once"], "optB88-vdW": ["at once", "at once", "at once", "at once"]}, "desorption_of_its_by_product": {"log10_prefactor_per_second_at_250_C": 17.1, "arrhenius_activation_energy_eV_at_250_C": {"r²SCAN+rVV10": 1.17, "rev-vdW-DF2": 0.91, "optB88-vdW": 0.9}, "log10_rate_constant_per_second": {"r²SCAN+rVV10": [3.2, 5.8, 7.6, 8.9], "rev-vdW-DF2": [6.2, 8.3, 9.7, 10.7], "optB88-vdW": [6.4, 8.4, 9.8, 10.8], "spread": [3.2, 2.6, 2.2, 1.9]}}, "log10_chance_that_a_colliding_molecule_reacts_before_it_leaves": {"r²SCAN+rVV10": [-17.0, -13.5, -11.1, -9.3], "rev-vdW-DF2": [-17.3, -13.7, -11.2, -9.5], "optB88-vdW": [-16.7, -13.2, -10.8, -9.1], "spread": [0.6, 0.5, 0.4, 0.4]}, "log10_rate_per_site_per_second_if_it_were_the_only_reaction": {"r²SCAN+rVV10": [-11.8, -8.3, -5.9, -4.2], "rev-vdW-DF2": [-12.0, -8.5, -6.1, -4.3], "optB88-vdW": [-11.4, -8.0, -5.7, -4.0], "spread": [0.6, 0.5, 0.4, 0.3]}}, {"equation": "Ru(chd)(CO)₂* + H₂ → RuH(CO)₂(chd·H)*, with further changes of bonds, and then C₆H₁₀ leaves to the gas", "note": "By r²SCAN+rVV10 at 150 °C its product mostly falls back, so its rate rests on the assumed further step, and would be higher if that is quicker.", "vibrations": "calculated", "over_its_transition_state_from_the_bound_molecule": {"log10_prefactor_per_second_at_250_C": 13.5, "arrhenius_activation_energy_eV_at_250_C": {"r²SCAN+rVV10": 0.85, "rev-vdW-DF2": 1.02, "optB88-vdW": 1.0}, "log10_rate_constant_per_second": {"r²SCAN+rVV10": [3.4, 5.3, 6.6, 7.6], "rev-vdW-DF2": [1.3, 3.7, 5.2, 6.4], "optB88-vdW": [1.5, 3.8, 5.4, 6.5], "spread": [2.1, 1.6, 1.4, 1.2]}}, "log10_reverse_rate_constant_per_second": {"r²SCAN+rVV10": [5.1, 6.9, 8.2, 9.1], "rev-vdW-DF2": [5.3, 7.0, 8.3, 9.2], "optB88-vdW": [5.3, 7.1, 8.3, 9.2], "spread": [0.2, 0.2, 0.1, 0.1]}, "desorption_of_its_by_product": {"log10_prefactor_per_second_at_250_C": 18.4, "arrhenius_activation_energy_eV_at_250_C": {"r²SCAN+rVV10": 2.02, "rev-vdW-DF2": 1.73, "optB88-vdW": 1.74}, "log10_rate_constant_per_second": {"r²SCAN+rVV10": [-5.7, -1.0, 2.1, 4.3], "rev-vdW-DF2": [-2.2, 1.8, 4.4, 6.3], "optB88-vdW": [-2.3, 1.7, 4.3, 6.3], "spread": [3.5, 2.8, 2.3, 2.0]}}, "log10_rate_of_first_reaching_its_product_per_site_per_second": {"r²SCAN+rVV10": [-4.6, -3.0, -2.0, -1.2], "rev-vdW-DF2": [-8.0, -5.8, -4.3, -3.2], "optB88-vdW": [-7.7, -5.6, -4.1, -3.1], "spread": [3.4, 2.8, 2.3, 2.0]}, "log10_rate_per_site_per_second_if_it_were_the_only_reaction": {"r²SCAN+rVV10": [-9.7, -9.9, -8.1, -6.0], "rev-vdW-DF2": [-13.2, -11.1, -8.2, -6.1], "optB88-vdW": [-13.1, -11.0, -8.1, -6.0], "spread": [3.5, 1.2, 0.1, 0.1]}}, {"equation": "Ru(chd)(CO)₂* + H₂ → RuH(chd)(CO)₂* + H*, with that H on an atom that held the fragment", "note": "By r²SCAN+rVV10 at 150 °C its product mostly falls back, so its rate rests on the assumed further step, and would be higher if that is quicker.", "vibrations": "calculated and estimated", "over_its_transition_state_from_the_bound_molecule": {"log10_prefactor_per_second_at_250_C": 12.6, "log10_rate_constant_per_second": {"r²SCAN+rVV10": [-5.1, -1.8, 0.5, 2.2], "rev-vdW-DF2": [-4.5, -1.2, 1.0, 2.6], "optB88-vdW": [-4.7, -1.4, 0.8, 2.5], "spread": [0.6, 0.6, 0.5, 0.4]}}, "log10_rate_per_site_per_second_if_it_were_the_only_reaction": {"r²SCAN+rVV10": [-21.2, -19.2, -17.8, -16.8], "rev-vdW-DF2": [-21.8, -19.7, -18.2, -17.1], "optB88-vdW": [-21.9, -19.8, -18.3, -17.2], "spread": [0.7, 0.6, 0.5, 0.4]}}, {"equation": "Ru(chd)(CO)₂* + H₂ → Ru(chd)(CO)₂(H₂), which leaves the face", "vibrations": "calculated", "over_its_transition_state_from_the_bound_molecule": {"log10_prefactor_per_second_at_250_C": 12.3, "log10_rate_constant_per_second": {"r²SCAN+rVV10": [-5.5, -2.1, 0.2, 1.9], "rev-vdW-DF2": [-4.8, -1.6, 0.7, 2.3], "optB88-vdW": [-5.1, -1.8, 0.5, 2.1], "spread": [0.7, 0.5, 0.5, 0.4]}}, "log10_rate_per_site_per_second_if_it_were_the_only_reaction": {"r²SCAN+rVV10": [-18.0, -12.8, -9.3, -7.2], "rev-vdW-DF2": [-16.2, -11.5, -9.0, -7.4], "optB88-vdW": [-17.8, -12.6, -9.4, -7.5], "spread": [1.8, 1.3, 0.4, 0.3]}}]}, "run_times": ["r²SCAN+rVV10 relaxation, with the learned potential PET-MAD choosing the steps, 19 runs (132 to 153 atoms): 920 to 3,324 s each on 16 vCPUs (AMD EPYC, Intel Xeon).", "r²SCAN+rVV10 single point, with a search for lower electronic states, 38 runs (132 to 153 atoms): 799 to 2,123 s each on 16 vCPUs (AMD EPYC, Intel Xeon).", "r²SCAN+rVV10 relaxation of a molecule in the DFT code, with the learned potential PET-MAD choosing the steps, 4 runs (2 to 21 atoms): 13 to 62 s each on 8 vCPUs (AMD EPYC).", "r²SCAN+rVV10 single point of a molecule in the DFT code, with a search for lower electronic states, 4 runs (2 to 21 atoms): 16 to 50 s each on 8 vCPUs (AMD EPYC).", "search for the step's paths with the learned potential PET-MAD and D3(BJ), 4 runs (153 atoms): 1,634 to 7,841 s each on 16 vCPUs (AMD EPYC, Intel Xeon).", "a run of the DFT code that needed more memory, 9 runs (137 to 153 atoms): 964 to 24,813 s each on 16 vCPUs (AMD EPYC, Intel Xeon).", "r²SCAN+rVV10 search for saddles and their ends in the DFT code, with the learned potential PET-MAD choosing the steps, 5 runs (153 atoms): 3,743 to 22,092 s each on 32 vCPUs (AMD EPYC).", "anneals by molecular dynamics, and relaxations with a learned potential, and not DFT, 4 runs (132 to 153 atoms): 27 to 77 s each on one shared H100.", "rev-vdW-DF2 single point of a molecule in the DFT code, with a search for lower electronic states, 4 runs (2 to 21 atoms): 10 to 23 s each on 8 vCPUs (AMD EPYC).", "optB88-vdW single point of a molecule in the DFT code, with a search for lower electronic states, 4 runs (2 to 21 atoms): 10 to 22 s each on 8 vCPUs (AMD EPYC).", "RPBE single point of a molecule in the DFT code, with a search for lower electronic states, 4 runs (2 to 21 atoms): 6 to 14 s each on 8 vCPUs (AMD EPYC).", "rev-vdW-DF2 single point, with a search for lower electronic states, 6 runs (132 to 153 atoms): 490 to 1,557 s each on 16 vCPUs (AMD EPYC, Intel Xeon).", "optB88-vdW single point, with a search for lower electronic states, 6 runs (132 to 153 atoms): 707 to 1,622 s each on 16 vCPUs (AMD EPYC, Intel Xeon).", "RPBE single point, with a search for lower electronic states, 6 runs (132 to 153 atoms): 629 to 1,177 s each on 16 vCPUs (AMD EPYC, Intel Xeon).", "rev-vdW-DF2 single points on 4 structures in the DFT code, with a search for lower electronic states, 3 runs (153 atoms): 2,352 to 2,712 s each on 16 vCPUs (AMD EPYC).", "optB88-vdW single points on 4 structures in the DFT code, with a search for lower electronic states, 3 runs (153 atoms): 3,048 to 5,219 s each on 16 vCPUs (AMD EPYC, Intel Xeon).", "RPBE single points on 4 structures in the DFT code, with a search for lower electronic states, 3 runs (153 atoms): 3,054 to 6,457 s each on 16 vCPUs (AMD EPYC).", "r²SCAN+rVV10 relaxation, with the learned potential PET-MAD choosing the steps, 3 runs (137 to 153 atoms): 1,514 to 1,788 s each on 32 vCPUs (AMD EPYC, Intel Xeon).", "rev-vdW-DF2 single points on 3 structures in the DFT code, with a search for lower electronic states (153 atoms): 1,661 s on 16 vCPUs (AMD EPYC).", "optB88-vdW single points on 3 structures in the DFT code, with a search for lower electronic states (153 atoms): 1,862 s on 16 vCPUs (AMD EPYC).", "RPBE single points on 3 structures in the DFT code, with a search for lower electronic states (153 atoms): 3,045 s on 16 vCPUs (Intel Xeon).", "r²SCAN+rVV10 search for saddles and their ends in the DFT code, with the learned potential PET-MAD choosing the steps (153 atoms): 4,206 s on 16 vCPUs (AMD EPYC).", "r²SCAN+rVV10 force constants by finite differences in the DFT code, 22 runs (132 to 153 atoms): 1,712 to 9,587 s each on 16 vCPUs (AMD EPYC, Intel Xeon).", "r²SCAN+rVV10 force constants by finite differences in the DFT code, 4 runs (2 to 21 atoms): 24 to 1,502 s each on 8 vCPUs (AMD EPYC, Intel Xeon).", "r²SCAN+rVV10 scan of a by-product's bond to the surface in the DFT code, with the learned potential PET-MAD choosing the steps (153 atoms): 2,710 s on 32 vCPUs (AMD EPYC)."]}